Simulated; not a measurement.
{"formula": "GaAl2SnSe6", "space_group": "C2/c", "property": "magnetic ground state among collinear orders", "method": {"name": "r²SCAN+rVV10", "program": "dft", "known_error": "On insulators without a U in our tests, it told rightly whether a magnet has a net moment or is an antiferromagnet in 124 of 135, missed measured ordered moments by 0.4 μB on average, and gave an order to 9 of 22 that really have none. Its competing phases and elements may have used any of our builds. Put on one zero, their energies agreed within 0.13 meV per atom in nine of ten, but about one magnetic run in fifty ended in another state."}, "notes": ["The moments are spins alone, and a site's is that within a sphere whose radius is about 0.4 of its atom's shortest bond.", "A label such as Se2 counts that element's sites, in the structure's order.", "The values with spin–orbit coupling rest on a further run, with no atom moved and the spins started along c. All the others leave it out."], "caution": "Some of these results are doubtful; see the notes after them.", "structure": {"cell": {"a": 13.366, "b": 12.889, "c": 6.815, "beta": 111.76}, "sites": [["Ga", "4e", 0, 0.179, 0.25], ["Al", "8f", 0.074, 0.4117, 0.6258], ["Sn", "4e", 0, 0.9144, 0.25], ["Se", "8f", 0.1231, 0.426, 1.0088], ["Se", "8f", 0.1282, 0.2459, 0.5767], ["Se", "8f", 0.1285, 0.0674, 0.1747]], "relaxed_in": "r²SCAN+rVV10", "starting_structure": "a calculated one from the Alexandria database"}, "values": {"magnetic_order": "antiferromagnetic", "kind_of_order_is_decided_in_this_method": true, "net_moment_μB_per_formula_unit": 0.0, "site_moments_μB": {"Sn": [0.16, -0.16], "Se2": [0.04, -0.04], "Se3": [0.12, -0.12, 0.09, -0.09]}, "with_spin_orbit": {"sizes_of_spin_moments_μB": {"Sn": 0.16}}, "without_it_on_the_same_k_points": {"sizes_of_spin_moments_μB": {"Sn": 0.16}}, "list_of_orders": [{"order": "spins opposed in none of the Sn–Sn pairs at 4.04 Å and all at 7.60 Å", "energy_meV_per_magnetic_atom": -3.1}, {"order": "the ground state's order (spins opposed in half of the Sn–Sn pairs at 4.04 Å and all at 7.60 Å)", "energy_meV_per_magnetic_atom": -3.1}, {"order": "spins opposed in none of the Sn–Sn pairs at 4.04 Å and half at 7.60 Å", "energy_meV_per_magnetic_atom": -2.1}, {"order": "spins opposed in half of the Sn–Sn pairs at 4.04 Å and half at 7.60 Å", "energy_meV_per_magnetic_atom": -1.8}, {"order": "parallel spins", "energy_meV_per_magnetic_atom": 0}, {"order": "spins opposed in all of the Sn–Sn pairs at 4.04 Å and all at 7.60 Å", "energy_meV_per_magnetic_atom": 3.5}]}, "ground_state": {"method": "r²SCAN+rVV10", "program": "dft", "energy_above_hull_meV_per_atom": 105}, "notes_on_the_results": {"notes": ["By their coarse meshes of k-points, the list's energies can be several meV off.", "Spins are opposed in 1/4 of the Se3–Sn pairs at 2.78 Å and in half of the Se3–Se3 pairs at 3.80 Å.", "This is the lowest state found from 15 collinear starts. The list's distances and energies, per magnetic atom, are from rougher runs with fewer k-points, on the structure relaxed from parallel spins. With the two compared states relaxed and with the full k-points, this state lies 3.5 meV per magnetic atom below parallel spins. The list leaves out further states, from −1.8 up. The atoms that count as magnetic here are all of the Sn and 1/3 of the Se.", "By our own fit to the orders' energies, the couplings compete. So a non-collinear order, which this search leaves out, is likely to be lower.", "In its magnetic order, a distortion strains the crystal by up to 0.3% and shifts atoms by up to 0.02 Å, which is averaged out in the structure that is given.", "The ground state's band edges weren't searched for again with spin–orbit coupling, so its gap with that may be too wide.", "In r²SCAN+rVV10, a gap as narrow as this crystal's is often half the real one, or less."]}}